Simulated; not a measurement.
{"series": "Ta through openings in monolayer 1H-MoTe₂", "what_changes": "the opening", "about": "These values are gathered from the members' own records, and the series may have further members that aren't given here. A pair of members is compared in the methods that have both. The methods disagree on it if two put it in opposite orders, each by more than any stated margin, and it's otherwise too close to tell if one is within that margin. Signs are counted likewise. A percentage is null where the mean size is within the margin. Agreement between methods doesn't show that they're right.", "quantities": [{"quantity": "the barrier for one neutral atom to pass through, from where it lands on the upper face (0 where it falls into the opening; a low one can hide a deep trap, as it leaves out the energy to get away), in eV", "methods_and_checks": ["Plane-wave PAW DFT in our DFT code, on a neutral, free-standing sheet. r²SCAN+rVV10 (in TaS₂ and NbS₂, rev-vdW-DF2) relaxed the minima and paths, which the learned potential PET-MAD-S 1.6 proposed, and the other functionals are single points at its structures. The barriers are unchecked, as we found no measured one for a metal's passage through a known opening. Against related measurements, mostly on supported sheets or bulk crystals, r²SCAN+rVV10 missed two of our marks. Taking a top under the free atom's energy plus 0.3 eV as passable, it gave 4 of 5 reported outcomes (3 of them inferred with DFT's help), but not the only one that was blocked, Au at bilayer silica. For K on graphene it gave a binding 46% (0.46 eV) stronger, and a height just over 7% lower, than those on graphite, against marks of 25% and 7%. It met our marks on 6 bond lengths in graphene's holes (1.2% off on average; 4 are EXAFS fits of N-doped carbon powders) and on adatoms' sites and magnetism (5 of 6 right, but not Co's site). The search can miss a lower path or minimum. A second one, with other random starts and twice the effort, moved 5 of 58 random cases' barriers by over 0.1 eV: one down by 0.4 eV (53%), and four up by 8 to 14%. Another learned potential led DFT to a barrier over 0.1 eV lower in 2 of 27 (by 4 to 5%), and to such a deeper minimum in 1 of 28 (by 7% of its binding). Cells about twice as large moved 10 barriers by 0.05 eV on average (1.5% of their mean, but 45% of the smallest), and their binding energies by up to 7%, though the cases that depend most on the k-mesh weren't among them. In 4 cases VASP, on the same structures, differed by up to 0.02 eV in the barrier (at most 8%) and up to 0.13 eV in the binding energy (29% of that one)."], "members": [{"member": "O in place of one Te of the upper face", "note": "A trap lies on the path, out of which the atom has to climb about 4.8 eV in r²SCAN+rVV10, more than the barrier from above. On the way from below the atom meets a trap, out of which it has to climb about 1.6 eV in r²SCAN+rVV10, more than the barrier from that side. The top is a crossing of two electronic states, and not a smooth saddle. Other functionals would put that crossing elsewhere, so their single points there are probably too low. The path crosses the sheet about 3.7 Å from the defect's middle, and so beside the opening.", "r²SCAN+rVV10": 4.37, "HSE06+rVV10": 4.93, "rev-vdW-DF2": 4.22, "RPBE": 3.89}, {"member": "no defect", "note": "A trap lies on the path, out of which the atom has to climb about 4.6 eV in r²SCAN+rVV10, more than the barrier from above. In r²SCAN+rVV10 the cell's moment is 5 μB at the upper landing and 3 at the top, so the barrier assumes that the spin changes freely on the way. The top is a crossing of two electronic states, and not a smooth saddle. Other functionals would put that crossing elsewhere, so their single points there are probably too low.", "r²SCAN+rVV10": 0.41, "HSE06+rVV10": 0.3, "rev-vdW-DF2": 0.27, "RPBE": 0.37}, {"member": "one Mo vacancy", "note": "A trap lies on the path, out of which the atom has to climb about 7.5 eV in r²SCAN+rVV10, more than the barrier from above. In r²SCAN+rVV10 the opening holds the atom 9.9 eV more tightly than the perfect sheet does, so getting away costs more than passing.", "r²SCAN+rVV10": 0.11, "HSE06+rVV10": 0.01, "rev-vdW-DF2": 0.09, "RPBE": 0.12}, {"member": "one Te vacancy in the upper face", "note": "In r²SCAN+rVV10 the opening holds the atom 4.8 eV more tightly than the perfect sheet does, so getting away costs more than passing.", "r²SCAN+rVV10": 1.96, "HSE06+rVV10": 1.55, "rev-vdW-DF2": 2.19, "RPBE": 2.17}, {"member": "two Te vacancies, one in each face and as close as they can be", "note": "In r²SCAN+rVV10 the opening holds the atom 4.5 eV more tightly than the perfect sheet does, so getting away costs more than passing.", "r²SCAN+rVV10": 0.95, "HSE06+rVV10": 0.99, "rev-vdW-DF2": 0.95, "RPBE": 0.95}], "agreement": {"margin": 0.1, "all methods": {"on_each_member's_sign": {"agree": 4, "disagree": 0, "too_close_to_tell": 1}, "on_each_pair's_order": {"agree": 10, "disagree": 0}}, "HSE06+rVV10 against r²SCAN+rVV10": {"on_each_member's_sign": {"agree": 4, "disagree": 0, "too_close_to_tell": 1}, "on_each_pair's_order": {"agree": 10, "disagree": 0}, "mean_difference": -0.004, "mean_absolute_difference_as_percent_of_the_mean_size": 15.6, "mean_absolute_difference_in_changes_between_members_as_percent_of_their_mean_size": 20.8}, "rev-vdW-DF2 against r²SCAN+rVV10": {"on_each_member's_sign": {"agree": 4, "disagree": 0, "too_close_to_tell": 1}, "on_each_pair's_order": {"agree": 10, "disagree": 0}, "mean_difference": -0.016, "mean_absolute_difference_as_percent_of_the_mean_size": 6.9, "mean_absolute_difference_in_changes_between_members_as_percent_of_their_mean_size": 8.9}, "RPBE against r²SCAN+rVV10": {"on_each_member's_sign": {"agree": 5, "disagree": 0}, "on_each_pair's_order": {"agree": 10, "disagree": 0}, "mean_difference": -0.06, "mean_absolute_difference_as_percent_of_the_mean_size": 9.5, "mean_absolute_difference_in_changes_between_members_as_percent_of_their_mean_size": 14.2}}}, {"quantity": "the atom's binding energy in the deepest minimum that was found at the opening with the sheet's atoms in their places, from the free atom (positive where it binds), in eV", "methods_and_checks": ["Plane-wave PAW DFT in our DFT code, on a neutral, free-standing sheet. r²SCAN+rVV10 (in TaS₂ and NbS₂, rev-vdW-DF2) relaxed the minima and paths, which the learned potential PET-MAD-S 1.6 proposed, and the other functionals are single points at its structures. The barriers are unchecked, as we found no measured one for a metal's passage through a known opening. Against related measurements, mostly on supported sheets or bulk crystals, r²SCAN+rVV10 missed two of our marks. Taking a top under the free atom's energy plus 0.3 eV as passable, it gave 4 of 5 reported outcomes (3 of them inferred with DFT's help), but not the only one that was blocked, Au at bilayer silica. For K on graphene it gave a binding 46% (0.46 eV) stronger, and a height just over 7% lower, than those on graphite, against marks of 25% and 7%. It met our marks on 6 bond lengths in graphene's holes (1.2% off on average; 4 are EXAFS fits of N-doped carbon powders) and on adatoms' sites and magnetism (5 of 6 right, but not Co's site). The search can miss a lower path or minimum. A second one, with other random starts and twice the effort, moved 5 of 58 random cases' barriers by over 0.1 eV: one down by 0.4 eV (53%), and four up by 8 to 14%. Another learned potential led DFT to a barrier over 0.1 eV lower in 2 of 27 (by 4 to 5%), and to such a deeper minimum in 1 of 28 (by 7% of its binding). Cells about twice as large moved 10 barriers by 0.05 eV on average (1.5% of their mean, but 45% of the smallest), and their binding energies by up to 7%, though the cases that depend most on the k-mesh weren't among them. In 4 cases VASP, on the same structures, differed by up to 0.02 eV in the barrier (at most 8%) and up to 0.13 eV in the binding energy (29% of that one)."], "members": [{"member": "O in place of one Te of the upper face", "note": "In its deepest minimum the guest has opened a bond of the sheet, and pushed one Mo 1.9 Å from its site. That minimum still counts, as each atom keeps at least half of its bonds. The top is a crossing of two electronic states, and not a smooth saddle. Other functionals would put that crossing elsewhere, so their single points there are probably too low. The path crosses the sheet about 3.7 Å from the defect's middle, and so beside the opening.", "r²SCAN+rVV10": 6.92, "HSE06+rVV10": 7.71, "rev-vdW-DF2": 6.64, "RPBE": 5.7}, {"member": "no defect", "note": "In its deepest minimum the guest has opened a bond of the sheet, and pushed one Mo 1.7 Å from its site. That minimum still counts, as each atom keeps at least half of its bonds. The top is a crossing of two electronic states, and not a smooth saddle. Other functionals would put that crossing elsewhere, so their single points there are probably too low.", "r²SCAN+rVV10": 6.43, "HSE06+rVV10": 7.08, "rev-vdW-DF2": 6.23, "RPBE": 5.27}, {"member": "one Mo vacancy", "r²SCAN+rVV10": 12.31, "HSE06+rVV10": 12.65, "rev-vdW-DF2": 12.1, "RPBE": 11.25}, {"member": "one Te vacancy in the upper face", "r²SCAN+rVV10": 7.25, "HSE06+rVV10": 7.65, "rev-vdW-DF2": 7.1, "RPBE": 6.18}, {"member": "two Te vacancies, one in each face and as close as they can be", "r²SCAN+rVV10": 6.94, "HSE06+rVV10": 7.31, "rev-vdW-DF2": 6.89, "RPBE": 6.0}], "agreement": {"margin": 0.1, "all methods": {"on_each_member's_sign": {"agree": 5, "disagree": 0}, "on_each_pair's_order": {"agree": 8, "disagree": 1, "too_close_to_tell": 1}}, "HSE06+rVV10 against r²SCAN+rVV10": {"on_each_member's_sign": {"agree": 5, "disagree": 0}, "on_each_pair's_order": {"agree": 8, "disagree": 0, "too_close_to_tell": 2}, "mean_difference": 0.51, "mean_absolute_difference_as_percent_of_the_mean_size": 6.4, "mean_absolute_difference_in_changes_between_members_as_percent_of_their_mean_size": 9.8}, "rev-vdW-DF2 against r²SCAN+rVV10": {"on_each_member's_sign": {"agree": 5, "disagree": 0}, "on_each_pair's_order": {"agree": 9, "disagree": 0, "too_close_to_tell": 1}, "mean_difference": -0.178, "mean_absolute_difference_as_percent_of_the_mean_size": 2.2, "mean_absolute_difference_in_changes_between_members_as_percent_of_their_mean_size": 4.3}, "RPBE against r²SCAN+rVV10": {"on_each_member's_sign": {"agree": 5, "disagree": 0}, "on_each_pair's_order": {"agree": 9, "disagree": 0, "too_close_to_tell": 1}, "mean_difference": -1.09, "mean_absolute_difference_as_percent_of_the_mean_size": 13.7, "mean_absolute_difference_in_changes_between_members_as_percent_of_their_mean_size": 5.5}}}]}